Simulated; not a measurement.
{"formula": "Pt2SnBi2", "space_group": "P2_1/m", "property": "electric field gradients and quadrupole couplings", "method": {"name": "r²SCAN+rVV10", "program": "dft", "known_error": "These runs use's own PAW data, which differ from the ground state's."}, "notes": ["Spin–orbit coupling is left out, which can move the gradients at and beside Pt, Sn and Bi. In our tests it moved some heavy elements' by next to nothing, and Bi's in Bi₂Se₃ by over half."], "caution": "Some of these results are doubtful; see the notes after them.", "structure": {"cell": {"a": 6.827, "b": 4.087, "c": 9.05, "beta": 99.42}, "sites": [["Pt", "2e", 0.1492, 0.25, 0.1883], ["Pt", "2e", 0.2678, 0.25, 0.5074], ["Sn", "2e", 0.9511, 0.25, 0.6448], ["Bi", "2e", 0.5548, 0.25, 0.3134], ["Bi", "2e", 0.7867, 0.25, 1.0079]], "relaxed_in": "r²SCAN+rVV10", "starting_structure": "a calculated one from the Alexandria database"}, "values": {"sites": {"Pt1": {"Vzz_1e21_V_per_m2": -10.4, "asymmetry": 0.21}, "Pt2": {"Vzz_1e21_V_per_m2": -12.1, "asymmetry": 0.21}, "Sn": {"Vzz_1e21_V_per_m2": 16.0, "asymmetry": 0.16}, "Bi1": {"Vzz_1e21_V_per_m2": 11.8, "asymmetry": 0.62, "Vzz_axis": "along b", "isotope": "209Bi", "quadrupole_coupling_size_MHz": 120, "highest_NQR_line_MHz": 19.4}, "Bi2": {"Vzz_1e21_V_per_m2": -23.5, "asymmetry": 0.23, "Vzz_axis": "at 33° to its shortest bond (to Pt)", "isotope": "209Bi", "quadrupole_coupling_size_MHz": 239, "highest_NQR_line_MHz": 39.7}}}, "ground_state": {"method": "r²SCAN+rVV10", "program": "dft", "energy_above_hull_meV_per_atom": 72, "magnetic_order": "none"}, "notes_on_the_results": {"notes": ["The gradients are for atoms at rest. Vzz is the tensor's principal value of largest size. A coupling is the size of eQVzz/h, for the isotope's tabulated quadrupole moment Q (Stone, IAEA, INDC(NDS)-0833, 2021, and for Bi arXiv:2503.19488). A site's number counts its element's sites in the structure's order.", "By Löwdin's projections in the DFT code, Bi1's p orbital along the axis of Vzz holds 1.02 electrons, and the two across it 1.07 each on average; Bi2's p orbital along the axis of Vzz holds 1.09 electrons, and the two across it 1.00 each on average. These counts move charge from anions to cations, so they compare only between sites with like neighbours, and to about 0.03 electron. In our tests an imbalance of under 0.2 electron followed the gradient poorly.", "The gradient at Pt1 and Pt2 is what is left of large parts that cancel.", "At Pt1, Pt2 and Sn, a coarser mesh of k-points may change the gradient by up to a quarter, or by 0.04 × 10²¹ V/m² where it is small.", "We haven't compared a gradient at Pt1 and Pt2 with measurement, so the known error doesn't cover it."]}, "run_times": {"this_property": ["r²SCAN+rVV10 single point with electric field gradients (10 atoms, 1,560 k-points): 77 s on 16 vCPUs (Intel Xeon).", "r²SCAN+rVV10 single point with electric field gradients on a coarser k-mesh as a check (10 atoms, 768 k-points): 2.7 min on 4 vCPUs (Intel Xeon).", "r²SCAN+rVV10 single point (10 atoms, 336 k-points): 24 s on 16 vCPUs (AMD EPYC).", "Together these used 38 vCPU-minutes."]}}